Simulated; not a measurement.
{"formula": "Fr2TlFeO4", "space_group": "I-4", "property": "effective masses", "method": {"name": "r²SCAN+U without spin–orbit coupling or phonons, as the bare bands' conductivity masses, averaged over each edge's carriers at 300 K", "program": "The DFT code and BoltzTraP2 26.3.1"}, "notes": ["A carrier's mass is the harmonic mean over directions.", "The distance to the next band is the least at one k-point, among the states within 0.1 eV of the edge.", "The moments are held in their order, which a real crystal may have lost at 300 K. Another order, even of nearly the same energy, can halve or double a heavy mass.", "These masses can depend strongly on the U, and with the same U two codes differed by a quarter in one of our tests. Real carriers in such a crystal may hop as small polarons, which are left out.", "The remaining notes are on the crystal's structure and ground state.", "Nearly all the compounds of Fr from which the hull is built are copies of like elements' compounds, so a missing competing phase is likelier than usual.", "In our tests on oxides, the gap in r²SCAN with a U missed measured ones by 0.5 eV on average, and was about as often too wide as too narrow.", "r²SCAN+U can choose the wrong magnetic order, or give one to a crystal that really has none."], "caution": "Some of these results are doubtful; see the notes after them.", "values": {"electron_mass_mₑ": 0.55, "electron_masses_by_direction_mₑ": {"in the ab plane": 0.46, "along c": 0.9}, "electron_density_of_states_mass_mₑ": 0.54, "effective_density_of_conduction_states_at_300_K_per_cm3": 1e+19, "distance_to_the_next_conduction_band_of_its_spin_eV": 0.84, "hole_mass_mₑ": 9.7, "hole_masses_by_direction_mₑ": {"in the ab plane": 9.2, "along c": 11}, "hole_density_of_states_mass_mₑ": 8.9, "effective_density_of_valence_states_at_300_K_per_cm3": 6.7e+20, "distance_to_the_next_valence_band_of_its_spin_eV": 0.02}, "structure": {"cell": {"a": 6.358, "c": 8.384}, "sites": [["Fr", "2a", 0, 0, 0], ["Fr", "2c", 0, 0.5, 0.25], ["Tl", "2b", 0, 0, 0.5], ["Fe", "2d", 0, 0.5, 0.75], ["O", "8g", 0.1063, 0.2729, 0.6305]], "relaxed_in": "r²SCAN+U (U = 2.5 eV on Fe)", "starting_structure": "a guess, made by putting other elements into another crystal's structure, with its cell estimated from like compounds, by learned potentials and a fit to DFT's volumes"}, "ground_state": {"method": "r²SCAN+U", "program": "dft", "energy_above_hull_meV_per_atom": 32, "magnetic_order": "antiferromagnetic"}, "notes_on_the_results": {"notes": ["The magnetic cell is twice as large as the crystal's primitive cell. That folds the bands, so the next band can be the same one, brought from another wavevector."], "on_the_method": {"known_error": "We have no test on magnets or on bands as narrow as its holes', whose masses depend strongly on the functional and the U, and whose real carriers often hop as small polarons."}}, "run_times": {"this_property": ["r²SCAN+U single point with band energies, 6 runs (16 atoms, 108 k-points, spin-polarised): from 19 s (bands at 28 k-points) to 3.9 min (bands at 320 k-points) on 16 vCPUs, summing to 8.1 min.", "BoltzTraP2, band interpolation and Boltzmann transport (16 atoms, 8 bands, 294 irreducible k-points): 8 s on 4 vCPUs (AMD EPYC).", "Together these used 2.2 vCPU-hours."]}}